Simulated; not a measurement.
{"formula": "Bi5Os2O12", "space_group": "C2/m", "property": "Bader charges", "method": {"name": "r²SCAN, with Bader's analysis of the density", "program": "our DFT code", "known_error": "In our tests on over 100 crystals, our DFT code's and VASP's mean charges of an element differed by 0.01 e in the median, and by about 0.3 e at most, in perchlorates, where our DFT code's match a calculation with all the electrons."}, "notes": ["Sites are numbered by element in the order of the structure's list, and are given only where an element's atoms differ by 0.05 e or more.", "A Bader charge is not an oxidation state: in a salt it's usually smaller, and in an alloy it also counts how the atoms share the space.", "Our own script averages the atoms' charges, and gives any maximum of the density on a bond between two like atoms of a non-metal or metalloid to those atoms.", "The values leave out spin–orbit coupling.", "The remaining notes are on the crystal's structure and ground state.", "The ground state's band edges weren't searched for again with spin–orbit coupling, so its gap with that may be too wide. The ground state's two gaps alone don't show whether spin–orbit coupling has inverted the bands.", "The magnetic orders were compared without spin–orbit coupling, which is strong on Os, and can change which is lowest.", "r²SCAN can choose the wrong magnetic order, or give one to a crystal that really has none."], "caution": "The crystal's structure or ground state is in some doubt; see the notes after the results.", "values": {"mean_charges_e": {"Bi": 1.97, "Os": 2.06, "O": -1.17}, "charges_of_unlike_sites_e": {"Bi1": 2.02, "Bi2": 1.96, "Bi3": 1.96, "O1": -1.05, "O2": -1.1, "O3": -1.26, "O4": -1.16}, "mean_basin_volumes_Å3": {"Bi": 18.6, "Os": 11.1, "O": 13.6}}, "structure": {"cell": {"a": 13.167, "b": 5.716, "c": 7.9, "beta": 110.24}, "sites": [["Bi", "2a", 0, 0, 0], ["Bi", "4i", 0.3017, 0, 0.1543], ["Bi", "4i", 0.3063, 0, 0.6803], ["Os", "4h", 0, 0.2202, 0.5], ["O", "4i", 0.0097, 0, 0.3106], ["O", "4i", 0.4981, 0, 0.657], ["O", "8j", 0.1532, 0.2484, 0.0921], ["O", "8j", 0.1595, 0.2427, 0.6117]], "relaxed_in": "r²SCAN", "starting_structure": "a calculated one from the Alexandria database"}, "ground_state": {"method": "r²SCAN", "program": "our DFT code", "energy_above_hull_meV_per_atom": 50, "magnetic_order": "antiferromagnetic"}, "notes_on_the_results": {"notes": ["The remaining notes are on the crystal's structure and ground state.", "Without a U, the gap in r²SCAN of a compound with moments on an open d shell can be several times too narrow."]}, "run_times": {"this_property": ["Our DFT code, r²SCAN single point with Bader charges (38 atoms, 90 k-points, spin-polarised): 1.8 min on 16 vCPUs (Intel Xeon)."]}}